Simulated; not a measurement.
{"step": "Al(N(CH3)2)(iPr-amd)* → Al(iPr-amd)* + N(CH3)2*", "abbreviations": {"iPr-amd": "N,N'-diisopropylacetamidinate, C8H17N2"}, "face": "CoAl(110)", "about": "Part of a network of reactions for the thermal atomic layer deposition of CoAl on itself. The slab was cut from the crystal at rev-vdW-DF2's lattice (a = 2.839 Å), and is 6.2 Å thick, with its lowest 50% of atoms held and Al and Co outermost. It's the face that NiAl and RhAl have lowest in rev-vdW-DF2, and its surface energy is 5% above that of CoAl's own lowest, (210), at the middle of the film's range of chemical potentials. In rev-vdW-DF2's tests of this slab with Cl, CO and an adatom, a finer k-mesh than the energies' moved an energy of adsorption by up to 0.02 eV (0.8%), a wider cell (where the site was the same) by 0.006 eV (0.3%), and more held layers by 0.04 eV (1.9%), where the percentages are of those energies' mean size. The clean slab has no moment in rev-vdW-DF2, but r²SCAN+rVV10 has a magnetic state that is 41 meV an atom lower, which isn't used.", "method": "Plane-wave PAW DFT in our DFT code. rev-vdW-DF2 made the structures and vibrations, from starts that learned potentials proposed, and r²SCAN+rVV10, optB88-vdW and RPBE are single points on those structures. optB88-vdW is close kin to rev-vdW-DF2, so their agreement shows little, and RPBE has no dispersion, so it binds large fragments too weakly. A star marks what is adsorbed. Each fragment is alone in its cell on a clean face, where a film that grows is crowded and rough. Energies are electronic, with no zero-point energy unless they say so. The slab is Al56Co56, with its lowest 56 atoms held, in a cell of 1.60 nm² by 25 Å, with a dipole correction. Its k-mesh is 2×2 shifted for structures and 2×2 shifted for energies, which are extrapolated from a Gaussian smearing of 0.2 eV. Each energy had a search for lower electronic states. rev-vdW-DF2's also tested for a magnet, and the other methods have spin only where it found one. Wavenumbers are with the slab held still, so by the reduced mass the stretch of a bond to one of its atoms is too low, by up to about half where that atom is much the lighter. Reactants and products are each at their lowest found, and apart, from runs that aren't among those timed here. Atoms count as bonded within 1.22 times the sum of their covalent radii plus 0.1 Å, and hollows of different stacking aren't told apart.", "search": "The learned potential PET-MAD began 18 scans and 40 guesses with the bonds half made, and refined the lowest, which it also tried at 24 other places. Another learned potential climbed from 32 copies of the lowest tops. DFT tried 4 of the lowest paths, and a lower one may exist. Moves between sites and conformers are taken to be faster than the step. One calculator jumped between all these structures, which is the likely cause of any warning on its trajectory's energy.", "known_errors": ["Against 15 barriers of small molecules on Ru, Rh, Ir and NiAl, derived from measurements (three are those of functionals that match molecular beams, one of them RPBE), the mean absolute error was 0.41 eV (46% of the mean size) in rev-vdW-DF2, 0.50 (55%) in r²SCAN+rVV10, 0.35 (39%) in optB88-vdW and 0.16 (18%) in RPBE. On average rev-vdW-DF2 put the 7 from the gas 0.56 eV (77%) too low, the 5 splittings on the surface 0.29 eV (31%) too low and the 3 recombinations 0.28 eV (22%) too high. In rev-vdW-DF2, 29 differences between them of over 0.2 eV (0.87 on average) were 58% off, and 86% had the right sign. So rev-vdW-DF2 missed our pass mark (0.2 eV and 25%, with differences under 50% off and 85% right in sign). RPBE met it. Trends between faces are barely tested. No measured case had a halogen, a precursor or a large ligand, or was on Mo or a silicide.", "In all 26 whole reactions that were checked against tabulated enthalpies (of metal halides, carbonyls and RuO₄), all four methods put the way from the gaseous precursor to the film too far uphill, by a mean 1.6 to 1.9 eV a molecule (47% to 57% of the mean size). Their spread doesn't show this error, and how it's shared among the steps is unknown.", "A random 162 steps were searched again on PET-MAD alone, about three times as hard and from another seed. In rev-vdW-DF2 its top was over 0.1 eV lower (about 14% of a typical barrier) in 24, and that much higher in 11. Only 10 of the lower ones were converged saddles that lead to the products, and those were at most 0.5 eV lower.", "As a test of the program alone, VASP made r²SCAN+rVV10 single points on the same structures for 1099 steps of smaller fragments without spin. Its barriers differed from our DFT code's by a mean 0.004 eV (0.6% of their mean size), and by at most 0.03."], "outcome": "The top is a saddle that was converged on DFT's forces, with a negative curvature along its mode. DFT relaxations from its two sides gave the structures before and after it. Those could stop at 0.05 eV/Å, so either may be a shelf and no true minimum.", "top_above_the_reactants_eV": {"rev-vdW-DF2": 0.67, "r²SCAN+rVV10": 0.6, "optB88-vdW": 0.76, "RPBE": 0.87, "range": "0.27 eV, 37% of their mean size (0.16 eV without RPBE)"}, "reaction_energy_eV": {"rev-vdW-DF2": 0.11, "r²SCAN+rVV10": -0.06, "optB88-vdW": 0.25, "RPBE": 0.12, "range": "0.31 eV, 230% of their mean size (0.31 eV without RPBE)", "signs": "differ"}, "rates": {"about": "By transition-state theory, at kT/h over the highest in free energy of the top and the two sides, with no tunnelling, diffusion or count of equivalent paths. Where two fragments meet, a constant is per site, and is to be multiplied by both coverages. The adsorbate's atoms vibrate harmonically on a rigid slab, with imaginary modes and those under 50 cm⁻¹ raised to that, which understates the entropy of what is loosely bound.", "°C": [200, 300, 400], "forward": {"rev-vdW-DF2_zero_point_change_to_the_top_eV": -0.05, "rev-vdW-DF2_prefactor_over_the_top_at_300_°C_per_s": "3.8e+12", "log10_rate_constant_per_s": {"rev-vdW-DF2": [5.9, 7.1, 7.9], "r²SCAN+rVV10": [6.7, 7.7, 8.5], "optB88-vdW": [4.9, 6.3, 7.2], "RPBE": [3.8, 5.4, 6.5], "range": [2.9, 2.3, 2.0], "range_without_RPBE": [1.8, 1.4, 1.3]}}, "backward": {"rev-vdW-DF2_zero_point_change_to_the_top_eV": 0.02, "rev-vdW-DF2_prefactor_over_the_top_at_300_°C_per_s": "7.4e+11", "log10_rate_constant_per_s": {"rev-vdW-DF2": [5.6, 6.7, 7.4], "r²SCAN+rVV10": [4.6, 5.9, 6.8], "optB88-vdW": [6.1, 7.1, 7.8], "RPBE": [3.7, 5.1, 6.1], "range": [2.4, 2.0, 1.7], "range_without_RPBE": [1.5, 1.2, 1.0]}}}, "in_rev-vdW-DF2": {"apart": {"Al(N(CH3)2)(iPr-amd)*": "Al to 1 Al and 1 Co; N to 1 Al", "Al(iPr-amd)*": "Al to 2 Al and 2 Co", "N(CH3)2*": "N to 1 Al and 1 Co; H to 1 Co"}, "along_the_path": {"before": {"eV_against_the_top_on_the_structures_mesh": -0.68, "parting_Al1–N33_Å": 1.95, "bonded": "Al to 2 Al and 2 Co; N to 1 Co"}, "top": {"eV_against_the_top_on_the_structures_mesh": 0.0, "parting_Al1–N33_Å": 2.44, "bonded": "Al to 2 Al and 2 Co; N to 1 Al and 1 Co"}, "after": {"eV_against_the_top_on_the_structures_mesh": -0.53, "parting_Al1–N33_Å": 5.13, "bonded": "Al to 2 Al and 2 Co; N to 1 Al and 1 Co; H to 1 Co"}}, "at_the_top": {"bonds_to_the_slab_Å": {"Al1–Co(s)": [2.42, 2.42], "Al1–Al(s)": [2.78, 2.96], "N33–Al(s)": [2.08], "N33–Co(s)": [2.27]}, "own_bonds_Å": {"Al1–C6": 2.37, "C2–C6": 1.5, "Al1–N7": 1.95, "C6–N7": 1.34, "N7–C8": 1.47, "C8–C10": 1.53, "C8–C14": 1.53, "Al1–N18": 1.96, "C6–N18": 1.34, "N18–C19": 1.47, "C19–C21": 1.53, "C19–C25": 1.53, "Al1–N33": 2.44, "C29–N33": 1.49, "N33–C34": 1.48}, "bader_charge_e": 0.24, "bader_charges_e": {"Al1": 1.91, "C2": 0.02, "C6": 0.96, "N7": -1.35, "C8": 0.36, "C10": 0.01, "C14": 0.03, "N18": -1.33, "C19": 0.38, "C21": 0.01, "C25": 0.02, "C29": 0.25, "N33": -1.33, "C34": 0.29}, "work_function_eV": {"clean": 5.01, "with_it": 3.73}, "d_band_centre_of_the_bonded_atoms_when_clean_eV": -0.72, "largest_move_of_a_slab_atom_Å": 0.17, "wavenumbers_cm-1": "95i 32 47 52 73 78 84 97 100 118 125 144 155 170 179 193 209 218 224 232 236 245 271 278 291 297 311 346 382 397 413 436 458 469 497 532 579 666 784 817 851 861 896 897 911 922 929 995 997 1010 1065 1068 1079 1111 1114 1115 1117 1143 1157 1170 1221 1295 1305 1323 1337 1344 1348 1352 1366 1367 1368 1385 1396 1402 1412 1422 1426 1426 1428 1431 1436 1438 1441 1446 1451 1452 1459 1489 2804 2812 2878 2889 2912 2924 2926 2927 2936 2944 2946 2959 2964 2991 2994 2998 3005 3007 3010 3018 3018 3020 3082", "structure_Å": "Al1 0.00 0.00 1.88; C2 0.04 1.51 5.44; H3 0.54 0.85 6.17; H4 0.64 2.43 5.36; H5 -0.95 1.78 5.82; C6 -0.04 0.83 4.10; N7 -1.06 0.92 3.24; C8 -2.27 1.75 3.35; H9 -2.74 1.67 2.35; C10 -1.97 3.24 3.55; H11 -1.58 3.47 4.55; H12 -2.89 3.82 3.41; H13 -1.24 3.59 2.80; C14 -3.29 1.21 4.36; H15 -2.93 1.26 5.40; H16 -3.55 0.17 4.13; H17 -4.21 1.81 4.30; N18 0.93 0.05 3.60; C19 2.27 -0.03 4.20; H20 2.16 -0.04 5.30; C21 3.12 1.18 3.81; H22 4.11 1.13 4.28; H23 3.26 1.22 2.71; H24 2.65 2.13 4.11; C25 2.95 -1.34 3.80; H26 3.04 -1.42 2.70; H27 2.40 -2.21 4.17; H28 3.97 -1.37 4.21; C29 -0.05 -2.82 2.70; H30 -0.01 -2.29 3.68; H31 0.96 -2.80 2.25; H32 -0.30 -3.88 2.88; N33 -1.06 -2.19 1.81; C34 -2.34 -2.23 2.56; H35 -2.52 -3.25 2.96; H36 -2.32 -1.52 3.41; H37 -3.19 -1.96 1.91; Al(s) -1.13 1.60 -0.09; Al(s) 1.29 -1.73 -0.14; Co(s) -1.13 -0.90 -0.06; Co(s) 1.16 0.70 -0.12; Al(s) -1.09 -3.37 0.10"}}, "notes": ["Whatever has over nine atoms other than H is in a wider cell than the rest. Each energy is taken against its own cell's clean slab."], "run_times": ["a search for a fragment's poses with the learned potential PET-MAD (149 atoms): 2,211 s on 16 vCPUs (Intel Xeon).", "a search for a step's saddles with the learned potential PET-MAD (149 atoms): 1,477 s on 16 vCPUs (AMD EPYC).", "rev-vdW-DF2 search for a saddle and its ends in our DFT code, with the learned potential PET-MAD choosing the steps, 2 runs (149 atoms): 1,010 to 1,415 s each on 16 vCPUs (AMD EPYC, Intel Xeon).", "rev-vdW-DF2 relaxation of a slab in our DFT code (112 atoms): 90 s on 16 vCPUs (AMD EPYC).", "rev-vdW-DF2 single point on a slab in our DFT code, with a search for lower electronic states, 3 runs (112 to 149 atoms): 39 to 5,154 s each on 16 vCPUs (AMD EPYC, Intel Xeon).", "r²SCAN+rVV10 single point on a slab in our DFT code, with a search for lower electronic states, 2 runs (112 to 149 atoms): 229 to 258 s each on 16 vCPUs (AMD EPYC, Intel Xeon).", "optB88-vdW single point on a slab in our DFT code, with a search for lower electronic states, 2 runs (112 to 149 atoms): 59 to 231 s each on 16 vCPUs (AMD EPYC, Intel Xeon).", "RPBE single point on a slab in our DFT code, with a search for lower electronic states, 2 runs (112 to 149 atoms): 37 to 39 s each on 16 vCPUs (AMD EPYC).", "searches for saddles and their ends with a learned potential, and not DFT (149 atoms): 27 s on one shared H100.", "rev-vdW-DF2 force constants of an adsorbate by finite differences in our DFT code, 7 runs (149 atoms): 716 to 1,609 s each on 16 vCPUs (AMD EPYC, Intel Xeon)."]}